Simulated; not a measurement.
{"formula": "C7H10Al3FNO12P3", "space_group": "P-1", "property": "spin–orbit splittings at the band edges", "method": {"name": "r²SCAN with spin–orbit coupling", "program": "dft", "known_error": "In our tests on 11 semiconductors with no atom heavier than tellurium, r²SCAN's split-off energies were typically 5% under the measured ones (in Carrier and Wei, arXiv:cond-mat/0403409), while its gaps are usually too narrow, and its spin splittings have had only one test against measurement (Sakano et al., arXiv:1205.3005)."}, "notes": ["The bands, and so the gap, were made self-consistent with spin–orbit coupling, with no atom moved.", "The crystal has an inversion, which with time reversal keeps every level twofold, so no band's spins are split.", "Coordinates of k are in the reciprocal axes of the conventional cell.", "The remaining notes are on the crystal's structure and ground state.", "The gap in r²SCAN+rVV10 is typically 20 to 30% too narrow, by our tests."], "values": {"r²SCAN_gap_without_the_coupling_eV": 3.93, "r²SCAN_gap_with_the_coupling_eV": 3.93, "valence_top_at": "zone-boundary point k = (0, 0.5, 0.5)", "conduction_bottom_at": "zone-boundary point k = (0.5, 0.5, 0.5)", "valence_spin_splitting_meV": 0, "valence_spin_splitting_coefficient_α_eV_Å": 0, "conduction_spin_splitting_meV": 0, "conduction_spin_splitting_coefficient_α_eV_Å": 0}, "structure": {"cell": {"a": 9.127, "b": 9.265, "c": 9.326, "alpha": 77.93, "beta": 88.15, "gamma": 87.01}, "sites": [["N", "2i", 0.1557, 0.1174, 0.2872], ["H", "2i", 0.0147, 0.7273, 0.7645], ["H", "2i", 0.0354, 0.0973, 0.1074], ["H", "2i", 0.0495, 0.8417, 0.3757], ["H", "2i", 0.0679, 0.1418, 0.7755], ["H", "2i", 0.0656, 0.425, 0.4084], ["H", "2i", 0.095, 0.0186, 0.6566], ["H", "2i", 0.1834, 0.9656, 0.1517], ["H", "2i", 0.2819, 0.3293, 0.5671], ["H", "2i", 0.3294, 0.9665, 0.345], ["H", "2i", 0.4169, 0.0999, 0.5338], ["Al", "2i", 0.1645, 0.6328, 0.0703], ["Al", "2i", 0.3696, 0.6039, 0.6609], ["Al", "2i", 0.4375, 0.1312, 0.9062], ["C", "2i", 0.0111, 0.0802, 0.7083], ["C", "2i", 0.0818, 0.2433, 0.3018], ["C", "2i", 0.0924, 0.0235, 0.1965], ["C", "2i", 0.127, 0.3241, 0.3993], ["C", "2i", 0.248, 0.2721, 0.4848], ["C", "2i", 0.2761, 0.0675, 0.3658], ["C", "2i", 0.3238, 0.1431, 0.4667], ["P", "2i", 0.189, 0.3909, 0.8957], ["P", "2i", 0.3496, 0.8316, 0.8609], ["P", "2i", 0.3827, 0.6418, 0.321], ["O", "2i", 0.0231, 0.3726, 0.8946], ["O", "2i", 0.1951, 0.7818, 0.9244], ["O", "2i", 0.224, 0.4665, 0.0219], ["O", "2i", 0.2299, 0.4936, 0.7486], ["O", "2i", 0.2452, 0.6561, 0.2286], ["O", "2i", 0.2668, 0.2417, 0.9128], ["O", "2i", 0.3257, 0.6485, 0.4764], ["O", "2i", 0.3488, 0.9985, 0.8131], ["O", "2i", 0.3754, 0.7668, 0.7218], ["O", "2i", 0.46, 0.4904, 0.3219], ["O", "2i", 0.4623, 0.7653, 0.9767], ["O", "2i", 0.4871, 0.7647, 0.2691], ["F", "2i", 0.3957, 0.9993, 0.0807]], "relaxed_in": "r²SCAN+rVV10", "starting_structure": "a measured one from the Crystallography Open Database"}, "ground_state": {"method": "r²SCAN+rVV10", "program": "dft", "energy_above_hull_meV_per_atom": 82, "magnetic_order": "none"}, "notes_on_the_results": {"notes": ["Without the coupling, neither edge is a threefold level that lies clear of the other bands, so no split-off energy is given."]}, "run_times": {"this_property": ["r²SCAN single point, 2 runs (74 atoms): 9 s (18 k-points) and 24 s (60 k-points) on 16 vCPUs (AMD EPYC).", "r²SCAN single point with band energies, 2 runs (74 atoms, 18 k-points): 31 s (bands at 53 k-points) and 49 s (bands at 69 k-points) on 16 vCPUs (AMD EPYC).", "r²SCAN+SOC single point with band energies (74 atoms, 18 k-points, with a search for the band edges over many further k-points): 50 s on 16 vCPUs (AMD EPYC).", "Together these used 43 vCPU-minutes."]}}